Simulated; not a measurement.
{"formula": "Ti6NiSn2", "space_group": "P-62m", "property": "electric field gradients and quadrupole couplings", "method": {"name": "r²SCAN", "program": "our DFT code", "known_error": "In our tests on 74 crystals, none a known magnet or with a U, 83 quadrupole couplings lay typically 10% from the measured ones, but small ones can be far off, and in four salts with nearly degenerate d orbitals Fe's Mössbauer splittings were mostly 1.6 to 3 times too large."}, "notes": ["The gradients are for atoms at rest. Vzz is the tensor's principal value of largest size. A coupling is the size of eQVzz/h, for the isotope's tabulated quadrupole moment Q (Stone, IAEA, INDC(NDS)-0833, 2021). A site's number counts its element's sites in the structure's order.", "Spin–orbit coupling is left out, which can move the gradients at and beside Sn. In our tests it moved some heavy elements' by next to nothing, and Bi's in Bi₂Se₃ by over half.", "The gradient at Ni is less sure than the known error says. In our repeats of gradients over 0.3 × 10²¹ V/m² that passed our other checks, our DFT code's and VASP's sizes differed by over a quarter at 17 of 48 sites of Ni and 12 of 44 of Ir, against 4% of all others.", "The remaining notes are on the crystal's structure and ground state.", "r²SCAN can give a metal moments that are too large, or that the real one lacks, and can choose the wrong order."], "caution": "Some of these results are doubtful; see the notes after them.", "structure": {"cell": {"a": 7.454, "c": 3.293}, "sites": [["Ti", "3f", 0.3829, 0, 0], ["Ti", "3g", 0.7587, 0, 0.5], ["Ni", "1a", 0, 0, 0], ["Sn", "2d", "1/3", "2/3", 0.5]], "relaxed_in": "r²SCAN", "starting_structure": "a calculated one from the Alexandria database"}, "values": {"sites": {"Ti1": {"Vzz_1e21_V_per_m2": 3.4, "asymmetry": 0.39, "Vzz_axis": "at right angles to c", "isotope": "49Ti", "quadrupole_coupling_size_MHz": 20.3, "highest_NQR_line_MHz": 4.28}, "Ti2": {"Vzz_1e21_V_per_m2": -1.41, "asymmetry": 0.09, "Vzz_axis": "along c", "isotope": "49Ti", "quadrupole_coupling_size_MHz": 8.4, "highest_NQR_line_MHz": 1.8}, "Ni": {"Vzz_1e21_V_per_m2": 6.27, "asymmetry": 0.04, "isotope": "61Ni", "quadrupole_coupling_size_MHz": 24.6, "highest_NQR_line_MHz": 12.3}, "Sn": {"Vzz_1e21_V_per_m2": 17.6, "asymmetry": 0.03}}}, "ground_state": {"method": "r²SCAN", "program": "our DFT code", "energy_above_hull_meV_per_atom": 30, "magnetic_order": "antiferromagnetic"}, "notes_on_the_results": {"notes": ["At Ni and Sn, a coarser mesh of k-points may change the gradient by up to a quarter, or by 0.04 × 10²¹ V/m² where it is small.", "The gradients are those of the magnetic state, whose order, uneven filling of the orbitals or slight distortion can give a site a gradient or an asymmetry that the structure's symmetry forbids. Where it makes a site's atoms differ, the largest is given. Vzz runs from −1.41 to −1.28 at Ti2. An NQR line leaves out the hyperfine field of that order, which would split it."]}, "run_times": {"this_property": ["Our DFT code, r²SCAN single point with electric field gradients, 2 runs (18 atoms, spin-polarised): 93 s (300 k-points) and 3.8 min (600 k-points) on 16 vCPUs (AMD EPYC)."]}}